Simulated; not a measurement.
{"title": "HF breaking the Si–O back bond of (*O)₂SiF₂, with H₂O as the proton's relay, on amorphous SiO₂ with 4.1 F per nm² (after 1 HF), at site 1", "sort": "cleavage of a back bond", "process": "chemical etching, by neutral molecules or atoms in a vacuum, with no ions, light or solvent", "equation": "(*O)₂SiF₂ + HF(g) + H₂O(g) → (*O)SiF₃ + *OH + H₂O(g)", "notation": "A star marks an atom that is bound to the rest of the solid, a dot a dangling bond, and (g) one molecule or atom in the gas.", "surface": "amorphous SiO₂ with 4.1 F per nm². The surface had already been through (*O)₃SiF + HF(g) → (*O)₂SiF₂ + *OH. Each earlier step gave the lowest such product that a search found, whatever its barrier. The values are those of this slab's site 1 alone, and a glass's other sites can differ widely, even with the same formula.", "molecules": ["HF, hydrogen fluoride", "H₂O, water"], "series": [{"series": "A molecule breaks one of a surface atom's bonds (the etchant: HF; the surface: amorphous SiO₂ with 4.1 F per nm²; the site: 1; the bond: to *O (a back bond); the atom's end groups: F₂; the atom's bonds to the solid: 2; the earlier steps: 1 × HF)", "what_changes": "the proton's relay", "here": "H₂O"}, {"series": "A molecule breaks one of a surface atom's bonds (the etchant: HF; the proton's relay: H₂O; the atom's end groups: F₂; the atom's bonds to the solid: 2; the earlier steps: 1 × HF; the kind of bond: one to the solid)", "what_changes": "the surface and its site, and where an atom has unlike bonds the one that breaks", "here": "amorphous SiO₂ with 4.1 F per nm²; site 1; (*O)₂SiF₂; bond to *O (a back bond)"}, {"series": "A molecule breaks one of a surface atom's bonds (the etchant: HF; the proton's relay: H₂O; the surface: amorphous SiO₂ with 4.1 F per nm²; the site: 1; the atom's end groups at first: F; the kind of bond: one to the solid; the earlier steps' gas: HF)", "what_changes": "the number of earlier steps on that atom", "here": "1, (*O)₂SiF₂, bond to *O (a back bond)"}], "method": {"slab": "The slab was cut from a glass that the learned potential PET-MAD-S 1.6 quenched from the melt, and that r²SCAN+rVV10 relaxed to zero stress. Its lower part is held, and the cut bonds there are capped with H or OH. That potential chose which silanols to condense, and annealed the top, and r²SCAN+rVV10 then chose among several forms. F took the place of every silanol's OH, and one Si bears two. For this record DFT relaxed all but the 34 held atoms of the slab's 97 (Si₂₉H₇O₅₄F₇), in a periodic cell of 12.05 by 12.04 Å at 91° (1.45 nm²) that is 25 Å high. The cell's sides and the held atoms' places were set beforehand, with our DFT code, another plane-wave PAW code.", "dft": "Plane-wave PAW DFT in VASP 6.6.1, with a cutoff of 500 eV, the Γ point alone, Gaussian smearing of 0.01 eV and a dipole correction. Each gas is one molecule in a box, at the same cutoff. The PAW datasets are VASP's F_GW_new, H_GW, O_GW_new and Si, whose projectors are applied in real space on slabs. Structures were converged on r²SCAN+rVV10's own forces, to 0.03 eV/Å unless a doubt says otherwise, by our optimiser, in which a learned potential only chooses the next point. Each energy is then a single point from a fresh start, with its total moment held at a whole number. Where a closed shell on a slab had orbitals that polarise easily, or a narrow gap, a start with opposed moments was tried too, and a triplet if that won, if the gap was narrow or, in r²SCAN+rVV10, if one atom had filled and empty levels close together. A molecule with a small gap was tried at other total moments. Other methods began from r²SCAN+rVV10's moments, and on a slab kept an open shell's total. The lowest state is given, and that search can miss a lower one. The values in HSE06-D3(BJ), rev-vdW-DF2 and RPBE are such single points on r²SCAN+rVV10's structures, and not those methods' own minima or saddles. RPBE has no dispersion term, so can put a state that dispersion binds, as it does a large adsorbed molecule, far too high. Short launches in RPBE start each run, seed its spins, and print the charges of r²SCAN+rVV10's orbitals, which they then hold still. Their energies and forces, of which VASP can warn, aren't used. HSE06's exact exchange is on VASP's coarser grid (PRECFOCK = Fast), which by an estimate puts about 1% of such cases off by 0.02 to 0.05 eV, or over 10% of a small value.", "search": "Paths were searched with the potential PET-MAD (PET-MAD-S 1.6, learned from r²SCAN without spin), with D3(BJ) added. From 2 choices of reacting atoms it relaxed 179 poses with the bonds half made, tried to climb from 26 of them to saddles, and drove the bonds from 16 other starts, and found 29 paths, repeats included. 5 of the lowest paths were then tried in DFT. The record gives one that runs downhill from the gas if there is one, and otherwise the lowest, preferring those without side reactions. Each saddle has a negative curvature in DFT, and was followed down on both sides. A lower path, or another reaction altogether, may exist. Any barrier between the gas and the path's start wasn't searched for in DFT. Beside those counts, a second search from 40 new starts, with another learned potential, offered DFT two further paths. The lowest product was also sought by a second search, from new starts. Adsorbed forms were then sought again, by 234 relaxations on PET-MAD, this time also keeping those in which a proton passes to a base. DFT relaxed none of the new forms.", "clusters": "A value “on a cluster” is the slab's in HSE06-D3(BJ), plus the named method's less HSE06-D3(BJ)'s on H7F3O3Si2, which is cut from each structure around the reacting atoms, with H on its 4 cut bonds. A gas is its own cluster. Those runs are PySCF's, all-electron and scalar-relativistic (X2C), with density fitting and no counterpoise correction. The functionals are in x2c-TZVPPall with added diffuse functions, and the VV10 and rVV10 terms are evaluated on densities that were converged without them. CCSD(T) is on restricted Hartree–Fock orbitals in x2c-TZVPPall, with a frozen core, and without the empty natural orbitals that MP2 and HSE06 hardly fill. MP2 adds those orbitals and the step to x2c-QZVPPall with diffuse functions, without extrapolating. Whatever the cluster leaves out, such as most of a molecule's binding by dispersion, stays the hybrid's. As a test of the cut, the change from r²SCAN+rVV10 to HSE06-D3(BJ) in the reaction energy differs by 0.04 eV between cluster and slab, or 6% of that value. In six steps of deposition, ωB97M-V's values on a cluster lay a mean 0.07 eV (6%) from its values on the whole slab in our DFT code, mostly binding more, and 0.19 eV (25%) for one adsorption.", "zero_point_terms": "They are harmonic, from the vibrations of 11 atoms at and around the reacting bonds, with all the others held. DFT's are from central differences of 0.03 Å, which soften the turning of an X–H, so that a free H₂'s or HF's reads up to about 200i cm⁻¹. "}, "known_errors": ["Where 17 saddles from the same search were set against experiments, mostly for small molecules on silicon and metals, r²SCAN+rVV10's energy from the gas was off by 0.38 eV on average (70% of their mean size), and too low in 16. Against seven measured activation energies of eliminations from silanes, halodisilanes and germanes in the gas, r²SCAN+rVV10 with zero-point terms was off by 0.18 eV on average (8%), and missed our mark on the changes between like reactions (0.28 eV off, or about 100% of their mean size). On those molecules ωB97M-V (7%) and CCSD(T) (5%) met our marks. The highest step of one atom's removal didn't predict the measured activation energies of eight whole etches of Si and SiO₂, and missed our mark. Three of those, all by halogens or their atoms, had a stage for which no path to a stable product was found, and the other five were off by 0.8 eV on average (about 80%). These checks, and any counts of repeated searches, are from calculations in our DFT code, another code. The quickest 26 of 28 steps that were searched afresh in both codes had the same sort of outcome, though in one a search found only a part of the path. Their r²SCAN+rVV10 barriers and other energies differed by a mean 0.018 eV (under 2%), and by at most 0.05 eV but for two reaction energies (0.13 and 0.28 eV), whose searches probably found different products. The other 2 weren't compared.", "In a random 44 steps with a whole barrier, a harder search from another seed moved that by a mean 0.04 eV (3%), and lowered no highest saddle by over 0.05 eV, but in two it found only a barrier 0.3 or 0.5 eV (5 or 48%) higher. Of eight with a partial or stray path, it lowered one by 1.05 eV (75% of those barriers' mean). Of 11 with no barrier, it gave a saddle in one. ", "Energies are electronic ones, extrapolated to no smearing, with no zero-point, thermal or entropy terms and no spin–orbit coupling. They hold for this slab and coverage, and the slab's size wasn't varied for this case.", "A lower adsorbed form may still lie nearby. ", "A surface that earlier steps prepared may not be in its lowest form. "], "doubts": ["Some of these results are doubtful; see the notes after them."], "reacting_bonds": {"mechanism_searched": "The reacting Si atom gains F, and the O atom from which it parts gains H. The proton goes by way of H₂O, which takes it and gives up one of its own.", "site_and_mechanism": "by a relay", "bonds_to_form": ["Si74–F98", "O100–H99", "O77–H101"], "bonds_to_break": ["F98–H99", "O100–H101", "Si74–O77"]}, "outcome": "Two saddles were found on the path. The step's largest rise is from the path's end to the products apart.", "values": [{"quantity": "barrier, for a later part of the step", "definition": "The energy of saddle 1 less that of the adsorbed complex. It's the path's largest rise from a minimum to a later saddle. The path itself starts 0.04 eV above the latter, and no barrier between those two was calculated.", "eV": {"r²SCAN+rVV10": 0.15, "CCSD(T) on a cluster": 0.33, "HSE06-D3(BJ)": 0.25, "rev-vdW-DF2": 0.16, "RPBE": 0.56, "ωB97M-V on a cluster": 0.21}, "agreement": "The slab's 3 methods with dispersion span 0.10 eV, or 67% of r²SCAN+rVV10's value.", "zero_point_term_to_add_eV": {"r²SCAN+rVV10": 0.02}}, {"quantity": "saddle's energy from the gas, for a later part of the step", "definition": "The energy of saddle 1 less that of the reactants apart. It's negative where the saddle lies below the gas's level.", "eV": {"r²SCAN+rVV10": -0.94, "CCSD(T) on a cluster": -0.49, "HSE06-D3(BJ)": -0.63, "rev-vdW-DF2": -0.75, "RPBE": 0.34, "ωB97M-V on a cluster": -0.67}, "agreement": "The slab's 3 methods with dispersion agree on the sign, and span 0.31 eV, or 33% of r²SCAN+rVV10's value. RPBE, without dispersion, has the opposite sign to r²SCAN+rVV10.", "zero_point_term_to_add_eV": {"r²SCAN+rVV10": 0.2}}, {"quantity": "reverse barrier, for a part of the step", "definition": "The energy of saddle 1 less that of the path's end. It's the largest such rise on the way back from the path's end.", "eV": {"r²SCAN+rVV10": 0.36, "CCSD(T) on a cluster": 0.58, "HSE06-D3(BJ)": 0.49, "rev-vdW-DF2": 0.4, "RPBE": 0.79, "ωB97M-V on a cluster": 0.47}, "agreement": "The slab's 3 methods with dispersion span 0.13 eV, or 36% of r²SCAN+rVV10's value.", "zero_point_term_to_add_eV": {"r²SCAN+rVV10": 0.01}}, {"quantity": "largest rise", "definition": "Each method's own largest rise from one state to a later one, between the reactants and the products, among the states that it calculated. In r²SCAN+rVV10 it's from the path's end to the products apart.", "eV": {"r²SCAN+rVV10": 0.57, "CCSD(T) on a cluster": 0.47, "HSE06-D3(BJ)": 0.52, "rev-vdW-DF2": 0.51, "RPBE": 0.56, "ωB97M-V on a cluster": 0.5}, "agreement": "The slab's 3 methods with dispersion span 0.06 eV, or 11% of r²SCAN+rVV10's value.", "zero_point_term_to_add_eV": {"r²SCAN+rVV10": -0.09}}, {"quantity": "adsorption energy", "definition": "The energy of the adsorbed complex less that of the reactants apart. It's negative where the gas binds, before it reacts. Only places near the reacting sites were searched.", "eV": {"r²SCAN+rVV10": -1.09, "CCSD(T) on a cluster": -0.81, "HSE06-D3(BJ)": -0.88, "rev-vdW-DF2": -0.91, "RPBE": -0.21, "ωB97M-V on a cluster": -0.88}, "agreement": "The slab's 3 methods with dispersion agree on the sign, and span 0.21 eV, or 19% of r²SCAN+rVV10's value. RPBE, without dispersion, has the same sign as r²SCAN+rVV10.", "zero_point_term_to_add_eV": {"r²SCAN+rVV10": 0.18}}, {"quantity": "reaction energy", "definition": "The energy of the products apart less that of the reactants apart. It's negative where the step releases energy. The surface after was relaxed from this path's end, and may not be in its lowest form.", "eV": {"r²SCAN+rVV10": -0.73, "CCSD(T) on a cluster": -0.6, "HSE06-D3(BJ)": -0.6, "rev-vdW-DF2": -0.63, "RPBE": -0.24, "ωB97M-V on a cluster": -0.64}, "agreement": "The slab's 3 methods with dispersion agree on the sign, and span 0.13 eV, or 18% of r²SCAN+rVV10's value. RPBE, without dispersion, has the same sign as r²SCAN+rVV10.", "zero_point_term_to_add_eV": {"r²SCAN+rVV10": 0.1}}, {"quantity": "reaction energy before anything leaves", "definition": "The energy of the path's end less that of the reactants apart.", "eV": {"r²SCAN+rVV10": -1.31, "CCSD(T) on a cluster": -1.06, "HSE06-D3(BJ)": -1.12, "rev-vdW-DF2": -1.14, "RPBE": -0.45, "ωB97M-V on a cluster": -1.14}, "agreement": "The slab's 3 methods with dispersion agree on the sign, and span 0.19 eV, or 15% of r²SCAN+rVV10's value. RPBE, without dispersion, has the same sign as r²SCAN+rVV10.", "zero_point_term_to_add_eV": {"r²SCAN+rVV10": 0.19}}, {"quantity": "desorption energy of what leaves", "definition": "The energy of the products apart less that of the path's end. It includes the surface's relaxation afterwards, and no barrier to it was searched for.", "eV": {"r²SCAN+rVV10": 0.57, "CCSD(T) on a cluster": 0.47, "HSE06-D3(BJ)": 0.52, "rev-vdW-DF2": 0.51, "RPBE": 0.21, "ωB97M-V on a cluster": 0.5}, "agreement": "The slab's 3 methods with dispersion agree on the sign, and span 0.06 eV, or 11% of r²SCAN+rVV10's value. RPBE, without dispersion, has the same sign as r²SCAN+rVV10.", "zero_point_term_to_add_eV": {"r²SCAN+rVV10": -0.09}}], "notes": ["A separate search over sites and conformers found no product of this equation alone that lies more than 0.05 eV below this path's.", "No rate is given, since the barrier or the vibrations that were calculated don't support one."], "states": {"about": "All of these are r²SCAN+rVV10's, unless a key names another method. An atom's number is its place in the cell, and a bonded neighbour is any atom within about 1.3 times the sum of the covalent radii, which at a saddle can be a mere contact. Energies count from the surface before the step, with any arriving gas far away. An imaginary wavenumber is from DFT's curvature along a direction that the optimiser's model gave, so its size is roughly a lower limit. Stiff vibrations are the harmonic ones above 1300 cm⁻¹, of the atoms around the reacting bonds alone. A slab's gap and edges are those of the whole thin slab at its k-points, surface states and underside included, so they aren't the material's own. Where a molecule has no bound empty level, its LUMO is a state of its box. The dipole is the whole cell's, and is positive where its positive end is on top. Bader's charges are from VASP's smooth valence density, in basins that critic2 found, and in tests lay up to 0.23 e from those of our DFT code (about 6% of Si's, and 10% of H's). ", "in_order": [{"state": "the surface before the step", "is": "a minimum", "lengths_Å": {"Si74–O77": 1.6}, "bonded_neighbours_Å": {"Si74": "F96 1.56, F94 1.57, O77 1.60, O63 1.60", "O77": "Si69 1.60, Si74 1.60"}, "bader_charges_e": {"Si74": 3.28, "O77": -1.62}, "gap_eV": {"r²SCAN+rVV10": 6.51, "HSE06-D3(BJ)": 7.67}, "band_edges_from_the_vacuum_eV": {"r²SCAN+rVV10": {"highest_filled": -8.84, "lowest_empty": -2.33}, "HSE06-D3(BJ)": {"highest_filled": -9.83, "lowest_empty": -2.16}}, "dipole_e_Å": -0.88, "angles_deg": {"Si74–O77–Si69": 157}}, {"state": "the first arriving gas", "is": "a molecule of HF", "lengths_Å": {"F98–H99": 0.92}, "stiff_vibrations_per_cm": [4055], "bonded_neighbours_Å": {"F98": "H99 0.92", "H99": "F98 0.92"}, "bader_charges_e": {"F98": -0.77, "H99": 0.77}, "homo_lumo_gap_eV": {"r²SCAN+rVV10": 9.72, "HSE06-D3(BJ)": 10.73}}, {"state": "the second arriving gas", "is": "a molecule of H₂O", "lengths_Å": {"O100–H101": 0.96}, "stiff_vibrations_per_cm": [1629, 3778, 3882], "bonded_neighbours_Å": {"O100": "H101 0.96, H102 0.96", "H101": "O100 0.96"}, "bader_charges_e": {"O100": -1.25, "H101": 0.62}, "homo_lumo_gap_eV": {"r²SCAN+rVV10": 7.19, "HSE06-D3(BJ)": 7.95}}, {"state": "the adsorbed complex", "is": "a minimum off the path, the lowest that was found with the gas whole, which may lie at another site", "energy_eV": -1.09, "lengths_Å": {"O100–H99": 1.52, "F98–H99": 0.98, "O100–H101": 0.97, "F98–H97": 1.83, "H102–O78": 2.11}, "stiff_vibrations_per_cm": [1644, 2861, 3665, 3781], "bonded_neighbours_Å": {"O78": "H97 0.97, Si71 1.60", "H97": "O78 0.97", "F98": "H99 0.98", "H99": "F98 0.98", "O100": "H101 0.97, H102 0.97", "H101": "O100 0.97", "H102": "O100 0.97"}, "bader_charges_e": {"O78": -1.49, "H97": 0.7, "F98": -0.8, "H99": 0.75, "O100": -1.29, "H101": 0.66, "H102": 0.68, "sum over the atoms from the gas": 0.01}, "gap_eV": {"r²SCAN+rVV10": 6.54, "HSE06-D3(BJ)": 7.68}, "dipole_e_Å": -0.79}, {"state": "the path's start", "is": "a minimum", "energy_eV": -1.06, "lengths_Å": {"Si74–F98": 1.81, "O100–H99": 1.13, "O77–H101": 3.35, "F98–H99": 1.22, "O100–H101": 0.96, "Si74–O77": 1.67}}, {"state": "saddle 1", "is": "a saddle", "energy_eV": -0.94, "lengths_Å": {"Si74–F98": 1.74, "O100–H99": 1.04, "O77–H101": 1.88, "F98–H99": 1.42, "O100–H101": 0.99, "Si74–O77": 1.7}, "angles_deg": {"H99–F98–Si74": 117, "O77–Si74–F98": 88, "F98–H99–O100": 150, "H101–O100–H99": 96, "O100–H101–O77": 133, "Si74–O77–H101": 114}, "imaginary_wavenumber_per_cm": 236, "stiff_vibrations_per_cm": [1332, 1536, 1744, 2567, 2933, 3430], "bonded_neighbours_Å": {"Si74": "F96 1.59, F94 1.68, F98 1.74, O63 1.65, O77 1.70", "O77": "Si69 1.61, Si74 1.70", "F98": "Si74 1.74", "H99": "O100 1.04", "O100": "H101 0.99, H102 1.01, H99 1.04", "H101": "O100 0.99"}, "bader_charges_e": {"Si74": 3.29, "O77": -1.61, "F98": -0.83, "H99": 0.72, "O100": -1.29, "H101": 0.69}, "gap_eV": {"r²SCAN+rVV10": 6.45, "HSE06-D3(BJ)": 7.58}, "dipole_e_Å": -0.33}, {"state": "intermediate 1", "is": "a minimum", "energy_eV": -1.02, "lengths_Å": {"Si74–F98": 1.67, "O100–H99": 0.98, "O77–H101": 1.53, "F98–H99": 2.15, "O100–H101": 1.03, "Si74–O77": 1.74}}, {"state": "saddle 2", "is": "a saddle", "energy_eV": -0.95, "lengths_Å": {"Si74–F98": 1.63, "O100–H99": 0.97, "O77–H101": 1.29, "F98–H99": 2.42, "O100–H101": 1.13, "Si74–O77": 1.85}, "angles_deg": {"H99–F98–Si74": 105, "O77–Si74–F98": 83, "F98–H99–O100": 95, "H101–O100–H99": 107, "O100–H101–O77": 175, "Si74–O77–H101": 105}, "stiff_vibrations_per_cm": [1403, 1695, 1739, 3070, 3649], "bonded_neighbours_Å": {"Si74": "F96 1.61, F98 1.63, F94 1.65, O63 1.64, O77 1.85", "O77": "Si69 1.62, Si74 1.85", "F98": "Si74 1.63", "H99": "O100 0.97", "O100": "H99 0.97, H102 1.00, H101 1.13", "H101": "O100 1.13"}, "bader_charges_e": {"Si74": 3.29, "O77": -1.55, "F98": -0.84, "H99": 0.72, "O100": -1.33, "H101": 0.68}, "gap_eV": {"r²SCAN+rVV10": 6.47, "HSE06-D3(BJ)": 7.61}, "dipole_e_Å": -0.46}, {"state": "the path's end", "is": "a minimum", "energy_eV": -1.31, "lengths_Å": {"Si74–F98": 1.57, "O100–H99": 0.96, "O77–H101": 1.01, "F98–H99": 2.41, "O100–H101": 1.56, "Si74–O77": 2.89}, "stiff_vibrations_per_cm": [1627, 2854, 3593, 3820], "bonded_neighbours_Å": {"Si74": "F94 1.56, F98 1.57, F96 1.57, O63 1.59", "O77": "H101 1.01, Si69 1.59", "F98": "Si74 1.57", "H99": "O100 0.96", "O100": "H99 0.96, H102 0.97", "H101": "O77 1.01"}, "bader_charges_e": {"Si74": 3.29, "O77": -1.54, "F98": -0.83, "H99": 0.68, "O100": -1.32, "H101": 0.72}, "gap_eV": {"r²SCAN+rVV10": 6.39, "HSE06-D3(BJ)": 7.56}, "dipole_e_Å": -0.75}, {"state": "the surface after the step", "is": "a minimum", "lengths_Å": {"Si74–F98": 1.56, "O77–H101": 0.97, "Si74–O77": 3.05}, "stiff_vibrations_per_cm": [3565], "bonded_neighbours_Å": {"Si74": "F98 1.56, F96 1.57, F94 1.57, O63 1.60", "O77": "H101 0.97, Si69 1.60", "F98": "Si74 1.56", "H101": "O77 0.97"}, "bader_charges_e": {"Si74": 3.29, "O77": -1.49, "F98": -0.82, "H101": 0.7}, "gap_eV": {"r²SCAN+rVV10": 6.56, "HSE06-D3(BJ)": 7.71}, "band_edges_from_the_vacuum_eV": {"r²SCAN+rVV10": {"highest_filled": -8.7, "lowest_empty": -2.14}, "HSE06-D3(BJ)": {"highest_filled": -9.67, "lowest_empty": -1.96}}, "dipole_e_Å": -0.75}, {"state": "the leaving gas", "is": "a molecule of H₂O", "lengths_Å": {"O100–H99": 0.96}, "stiff_vibrations_per_cm": [1629, 3778, 3882], "bonded_neighbours_Å": {"H99": "O100 0.96", "O100": "H99 0.96, H102 0.96"}, "bader_charges_e": {"H99": 0.62, "O100": -1.23}, "homo_lumo_gap_eV": {"r²SCAN+rVV10": 7.2, "HSE06-D3(BJ)": 7.96}}]}, "structures": {"about": "Positions in Å of the reacting groups and the atoms that hold them, with the vacuum along +z. The minima and saddles are r²SCAN+rVV10's. The slab is periodic in its plane, so two bonded atoms may be printed a cell apart.", "the path's start": "O63 6.76 3.24 13.19; Si69 6.04 -0.50 14.31; Si74 5.60 2.48 14.09; O77 6.09 1.04 14.76; F94 4.88 1.75 12.78; F96 4.27 3.23 14.52; F98 6.34 3.25 15.56; H99 7.30 2.74 16.10; O100 8.16 2.31 16.69; H101 7.81 1.91 17.50; H102 8.66 1.58 16.19", "saddle 1": "O63 6.75 3.26 13.15; Si69 6.00 -0.44 14.31; Si74 5.54 2.58 14.04; O77 5.97 1.10 14.77; F94 4.89 1.77 12.72; F96 4.15 3.30 14.34; F98 6.19 3.38 15.45; H99 7.30 2.76 16.09; O100 7.70 1.94 16.60; H101 7.00 1.30 16.33; H102 8.54 1.56 16.18", "saddle 2": "O63 6.75 3.24 13.16; Si69 6.03 -0.37 14.30; Si74 5.38 2.73 13.91; O77 6.06 1.20 14.69; F94 4.74 1.67 12.82; F96 4.22 3.79 13.58; F98 5.57 3.35 15.41; H99 7.89 2.95 15.97; O100 7.76 2.02 16.22; H101 6.94 1.61 15.55; H102 8.59 1.50 16.03", "the path's end": "O63 6.76 3.32 13.13; Si69 6.14 -0.53 14.36; Si74 5.42 3.66 13.92; O77 6.24 1.01 14.74; F94 4.24 2.70 13.53; F96 4.97 5.12 13.55; F98 5.67 3.66 15.47; H99 7.72 2.92 16.49; O100 7.67 1.97 16.64; H101 6.77 1.36 15.52; H102 8.55 1.61 16.44"}, "notes_on_the_results": {"doubts": ["This is one patch of 1.5 nm² of one glass, whose sites differ from each other and from other patches'. It has strained small rings, and hollows about 5 Å deep. Its highest filled level lies at its back.", "At the path's start F98–H99 parted already. No saddle was located for that, and one may lie higher.", "One of the potential's lowest adsorbed complexes reacted as DFT relaxed it, by this step or another, so there may be a way with no barrier."]}, "run_times": ["search for the lowest product with the learned potential PET-MAD and D3(BJ), 3 runs (97 to 102 atoms): 401 to 794 s each on 16 vCPUs (AMD EPYC).", "relaxations with the learned potential PET-MAD and D3(BJ) (97 atoms): 380 s on 8 vCPUs (AMD EPYC).", "search for the step's paths with the learned potential PET-MAD and D3(BJ) (102 atoms): 5,680 s on 16 vCPUs (AMD EPYC).", "starts for a second search with the learned potential PET-MAD and D3(BJ) (102 atoms): 490 s on 8 vCPUs (AMD EPYC).", "searches for saddles and their ends with a learned potential, and not DFT (102 atoms): 151 s on one shared H100.", "single points on a second search's paths with the learned potential PET-MAD and D3(BJ) (102 atoms): 229 s on 4 vCPUs (AMD EPYC).", "first guesses at the step's saddles with the learned potential PET-MAD and D3(BJ) (99 atoms): 461 s on 16 vCPUs (AMD EPYC).", "relaxations with a learned potential, and not DFT (99 atoms): 49 s on one shared H100.", "checks of the proposed structures with the learned potential PET-MAD and D3(BJ) (99 atoms): 23 s on 8 vCPUs (AMD EPYC).", "search for adsorbed complexes with the learned potential PET-MAD and D3(BJ), 2 runs (102 atoms): 1,051 to 1,062 s each on 16 vCPUs (AMD EPYC).", "single points of a molecule or a capped cluster in HSE06-D3(BJ), ωB97M-V, r²SCAN+rVV10, in a triple-zeta basis, in PySCF, 9 runs (2 to 15 atoms): 10 to 133 s each on 8 vCPUs (AMD EPYC).", "CCSD(T) of a molecule or a capped cluster in a triple-zeta basis, with MP2 in a quadruple-zeta one, in PySCF, 4 runs (2 to 10 atoms): 6 to 195 s each on 8 vCPUs (AMD EPYC).", "CCSD(T) of a molecule or a capped cluster in a triple-zeta basis, with MP2 in a quadruple-zeta one, in PySCF, 5 runs (12 to 15 atoms): 139 to 510 s each on 16 vCPUs (AMD EPYC, Intel Xeon)."]}